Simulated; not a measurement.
{"formula": "CaB4O7", "space_group": "Pmn2_1", "property": "point defect", "of": {"defect": "interstitial Ca"}, "method": {"name": "r²SCAN supercell at one k-point, searched from several starting structures in PBEsol, relaxed in VASP, given its energies by single points in our DFT code, corrected for its size, and set against HSE06's band edges", "program": "VASP 6.6.1 for the supercells' structures, with our DFT code for their energies, our DFT code for the band edges and the permittivity, and pydefect 0.10.1 for the correction", "known_error": "This sort of defect wasn't checked systematically, but donors' levels deeper than 0.1 eV were 0.4 eV from measured ones on average, and anion vacancies' 0.6 eV; formation energies were 0.5 eV off for Schottky and Frenkel pairs, nearly all in halides, and a like calculation of neutral oxygen vacancies was 0.8 eV off. All those tests but the oxygen vacancies' had VASP's energies for the supercells, and not our DFT code's. The cells weren't relaxed again in our DFT code, which would usually change the energies only slightly. A capture's relaxation and emission peak are more sensitive to that."}, "notes": ["Charges from +2 to 0 were calculated, in a supercell of 120 atoms whose images lie 9.5 Å apart. There, at one mean-value k-point, away from Γ, VASP relaxed nine defect structures with PBEsol, and then, with r²SCAN, the best at each charge that the defect held. A relaxation stops, often at its first step in the second functional, once it is predicted to gain under 4 meV more in the first or 8 meV in the second, and that gain is counted. One that runs out of steps may have up to 50 meV left. The size correction (after Kumagai and Oba) uses a static permittivity of 9.9 to 13.5 by axis.", "The remaining notes are on the crystal's structure and ground state.", "A real form can lie above another if it is made at high pressure or temperature. DFT can also misrank two forms, as r²SCAN puts rutile above anatase, and hcp Co above bcc.", "The gap in r²SCAN is typically 20 to 30% too narrow, by our tests."], "caution": "The crystal's structure or ground state is in some doubt; see the notes after the results.", "structure": {"cell": {"a": 10.583, "b": 4.367, "c": 4.192}, "sites": [["Ca", "2a", 0, 0.1955, 0], ["B", "4b", 0.1206, 0.6731, 0.4933], ["B", "4b", 0.2493, 0.8218, 0.0164], ["O", "2a", 0, 0.7831, 0.6033], ["O", "4b", 0.1336, 0.7229, 0.1529], ["O", "4b", 0.1378, 0.3522, 0.5704], ["O", "4b", 0.2251, 0.8629, 0.6571]], "relaxed_in": "r²SCAN", "starting_structure": "a calculated one from the Materials Project"}, "values": {"host_band_gap_eV": 8.59, "stable_charges": [2, 1, 0], "further_charges_may_be_stable": true, "transition_levels": [{"charges": "+2/+1", "above_valence_band_eV": 5.96, "below_conduction_band_eV": 2.63}, {"charges": "+1/0", "above_valence_band_eV": 7.22, "below_conduction_band_eV": 1.37}], "formation_energy_with_fermi_level_at_valence_band_top_eV": {"+2": -0.85, "+1": 5.12, "0": 12.34}, "formation_energy_with_fermi_level_in_mid_gap_eV": 7.74, "growth_for_these_energies": {"favours_the_defect": "most", "chemical_potentials_from_elements_at_0_K_eV": {"Ca": -3.68}, "in_equilibrium_with": ["solid Ca₂B₆O₁₁ from the Materials Project", "solid CaB₆O₁₀ from the Materials Project", "solid B₆O from the Materials Project"]}, "opposite_growth": {"chemical_potentials_from_elements_at_0_K_eV": {"Ca": -6.74}, "in_equilibrium_with": ["O₂ gas at 1000 K and 1 bar", "solid Ca₂B₆O₁₁ from the Materials Project", "solid CaB₆O₁₀ from the Materials Project"], "adds_to_formation_energy_eV": 3.07}, "unpaired_electrons": {"+2": 0, "+1": 1, "0": null}, "capture_of_a_carrier": {"charge_before": 1, "captures": "hole", "zero_phonon_line_eV": 5.96, "relaxation_energy_eV": 1.1, "mean_phonon_energy_meV": 88, "huang_rhys_factor": null, "classical_barrier_to_nonradiative_capture_eV": null, "emission_peak_if_radiative_eV": 4.87, "emission_width_at_300_K_eV": 0.75}}, "ground_state": {"method": "r²SCAN", "program": "our DFT code", "energy_above_hull_meV_per_atom": 6, "magnetic_order": "none"}, "notes_on_the_results": {"notes": ["Aligned by the mean electrostatic potential, HSE06's valence-band top lies 0.89 eV below r²SCAN's, and its conduction-band bottom 0.56 eV above r²SCAN's, whose gap is 7.13 eV with the supercell's settings. Unless it is said below, a deep level stays put while those edges move, so its depth changes by that edge's shift.", "The formation energies and levels are from single points in our DFT code with r²SCAN, at the same k-point, on the structures that VASP relaxed: the perfect cell's and the defect's at charges of +2, +1 and 0. The elements' energies are our DFT code's too, as the chemical potentials are. The structures, the spins, the orbitals that decide which states count and the relaxation that follows a capture are VASP's. So are r²SCAN's own gap and band edges above, and the energy by which the perfect crystal traps a carrier, which therefore compares only roughly with the energies here.", "At a charge of +2, it has 4 O at 2.08 to 2.29 Å and 1 Ca at 2.36 Å, and one Ca atom has moved 1.3 Å away from it. At a charge of +1, with one unpaired electron and 93% of the atoms' spin on two Ca, it has 4 O at 2.11 to 2.37 Å, 1 Ca at 2.22 Å and 1 B at 2.53 Å, and one Ca atom has moved 1.2 Å away from it. At a charge of 0, with two unpaired electrons and 74% of the atoms' spin on two Ca, it has 4 O at 2.11 to 2.52 Å and 1 Ca at 2.41 Å, and one Ca atom has moved 1.1 Å away from it.", "These energies put the crystal 2 meV per atom above its competing phases of other formulas, which is within the functional's error, so it is taken as level with them, which narrows the chemical potentials' range or fixes them. From its element at 0 K, whatever else that would form, it costs 3.68 eV less.", "At a charge of +1 the defect can capture a hole from the valence-band top, which frees 5.96 eV. The atoms then move, by 4.2 amu^½ Å in mass-weighted distance, and give 1.10 eV to phonons, so the emission peaks at 4.87 eV. Of that relaxation, 0.39 eV is the correction for the cell's size, mostly for the ions' polarisation beyond it. The motion and its forces are only those within the cell. By the forces that set off that motion, the phonons' mean energy is 88 meV. That makes the band 0.73 eV wide at half its height in the cold, and 0.75 eV at 300 K. The classical barrier to capture and the Huang–Rhys factor are too sensitive to the small forces that were left on the initial structure to be given. Any error in HSE06's gap passes into these energies. Stiff modes rule the phonons' mean energy, and far softer ones the atoms' motion, so a Huang–Rhys factor made from that energy couldn't be trusted. The hole is taken from its band's edge, though by this method it first traps itself in this crystal, by 1.11 eV, which would lower the zero-phonon line by as much. In our tests in GaN, this method's emission peaks were 0.15 to 0.9 eV too low.", "The spin isn't settled, since with no unpaired electrons the charge of 0 lies only about 0.01 eV higher than with two. No run was made at a negative charge, since the search stops where PBEsol shows no level of the defect's own for more electrons, so such a state isn't ruled out.", "O₂ is taken as no richer than at 1000 K and 1 bar, and all else is at 0 K. With the Fermi level less than 0.42 eV above the valence-band top its energy is below zero, so it would form until it had pushed the Fermi level back.", "Each charge's spin was chosen at a k-point that splits degenerate levels, and in PBEsol unless another came close there, so a higher one may be the true one. Only its likeliest places were calculated, so a lower one may have been missed. Only the nearest neighbours are listed, so longer bonds may be left out. HSE06 often makes so wide a gap too narrow, by a few tenths of an eV or, in the widest, by over 2 eV, so levels may lie further from one edge or both than is given, and one just inside the true gap may be missed. The edges' error also passes into the formation energies of charged states, and of those with a shallow or localised carrier.", "The remaining notes are on the crystal's structure and ground state.", "The crystal lies 6 meV per atom above another structure of this formula, one from the Materials Project in space group P2_1/c."]}, "run_times": {"this_property": ["Our DFT code, r²SCAN single point (24 atoms, 60 k-points): 12 s on 4 vCPUs (AMD EPYC).", "Our DFT code, HSE06 single point with band energies (24 atoms, 36 k-points, bands at 2 k-points): 41 s on 16 vCPUs (AMD EPYC).", "Our DFT code, r²SCAN single point with band energies (24 atoms, 147 k-points, bands at 4 k-points): 20 s on 4 vCPUs (AMD EPYC).", "Our DFT code, r²SCAN DFPT Γ-point phonons, permittivity and Born charges with their ground state (24 atoms, 60 k-points, further k-points of its own for the field's response): 46 s on 16 vCPUs (AMD EPYC).", "pydefect, finite-size charge corrections, 9 runs: 2 to 3 s each on 4 vCPUs (AMD EPYC), summing to 22 s.", "Our DFT code, r²SCAN single point, 4 runs (1 k-point): from 35 s (121 atoms, charged cell) to 75 s (121 atoms, spin-polarised) on 4 vCPUs (Intel Xeon), summing to 3.6 min.", "Its runs, timed or not, include those on the perfect crystal, and any on an element, but not those behind its hull of competing phases."]}}